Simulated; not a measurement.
{"formula": "AgMg2InSe4", "space_group": "Cm", "property": "point defect", "of": {"defect": "Al on Mg's site", "site": ["Mg", "2a", 0.7388, 0, 0.0929]}, "method": {"name": "DD-RSH-CAM supercell at one k-point, with the atoms held where r²SCAN+rVV10 left them after a search in PBEsol, and corrected for its size", "program": "VASP 6.6.1, with our DFT code for the band gap and the permittivities, and pydefect 0.10.1 for the correction", "known_error": "Seventeen donors' levels were 0.19 eV from measured ones on average, but the six deeper than 0.1 eV were 0.4 off and the worst 1.7."}, "notes": ["Charges from +1 to −1 were calculated, in a supercell of 48 atoms whose images lie 10.1 Å apart. There, at one mean-value k-point, away from Γ, VASP relaxed twelve defect structures with PBEsol, and then, with r²SCAN+rVV10, the best at each charge that the defect held. A relaxation stops, often at its first step in the second functional, once it is predicted to gain under 4 meV more in the first or 8 meV in the second, and that gain is counted. One that runs out of steps may have up to 50 meV left. The size correction (after Kumagai and Oba) uses a static permittivity of 8.3 to 9.8 by axis. Of two sites it is on the one that is lowest at a charge of +1, by 0.00 eV in PBEsol. Its other charges were started only there, and on another site its levels may differ.", "Only the nearest neighbours are listed, so longer bonds may be left out.", "A shallow level's depth isn't the hybrid's own, since the model takes its mass and permittivity from the study in r²SCAN.", "The remaining notes are on the crystal's structure and ground state.", "r²SCAN+rVV10 puts Cu's and Ag's filled d levels too high, so such a compound's gap is typically 0.6 to 1.1 eV too narrow, and can close."], "values": {"host_band_gap_eV": 1.79, "stable_charges": [1, 0], "transition_levels": [{"charges": "+1/0", "above_valence_band_eV": 1.77, "below_conduction_band_eV": 0.03, "kind": "shallow donor"}]}, "structure": {"cell": {"a": 15.444, "b": 4.238, "c": 7.34, "beta": 117.11}, "sites": [["Ag", "2a", 0, 0, 0], ["Mg", "2a", 0.2277, 0, 0.5757], ["Mg", "2a", 0.7388, 0, 0.0929], ["In", "2a", 0.4761, 0, 0.52], ["Se", "2a", 0.1876, 0, 0.2022], ["Se", "2a", 0.413, 0, 0.7843], ["Se", "2a", 0.6687, 0, 0.6945], ["Se", "2a", 0.9296, 0, 0.2799]], "relaxed_in": "r²SCAN+rVV10", "starting_structure": "a calculated one, made by putting other elements into a structure from the Materials Project or the Crystallography Open Database and relaxing it with the learned potential PET-OMat"}, "ground_state": {"method": "r²SCAN+rVV10", "program": "our DFT code", "energy_above_hull_meV_per_atom": 36, "magnetic_order": "none"}, "notes_on_the_results": {"notes": ["VASP then ran DD-RSH-CAM on three of the defect's structures and on the perfect cell, with the atoms held. Those are the states that were stable in r²SCAN or might become so, and the hybrid hasn't tested any other charge. The valence-band top is the perfect cell's highest level, moved by r²SCAN's step from its k-point to the true top, and the gap of 1.8 eV is DD-RSH-CAM's by our DFT code. DD-RSH-CAM's share of exact exchange falls from 100% at short range to 17% at long range, which is the inverse of the crystal's electronic permittivity, and is half way between at 0.4 Å.", "As the Fermi level rises through the gap, the defect's charge goes from +1 to 0. (+1/0) is shallow: no deeper state of its electron was found, and a hydrogen-like model with a calculated band mass of 0.16 free-electron masses binds it by roughly 0.027 eV. No negative state was found to be stable in the gap (though the crossing (+1/−1) lies only 0.35 eV inside the conduction band).", "Counting from the valence-band top, the study from r²SCAN+rVV10's energies, in HSE06's gap of 1.2 eV, has (+1/0) shallow, about 0.027 eV from the conduction-band bottom by a hydrogen-like model.", "At a charge of +1, it has 4 Se at 2.39 to 2.47 Å, where Mg had 4 Se at 2.52 to 2.62 Å.", "At a charge of −1 the extra electrons spread widely from each of the search's usual starting structures that settled in PBEsol, whose conduction band lies too low. So four distorted starting structures were relaxed again at a k-point where that band lies 0.41 eV higher. The lowest structure that kept those electrons localised was relaxed in r²SCAN+rVV10 at the usual k-point, and kept them there too."]}, "run_times": {"this_property": ["Our DFT code, r²SCAN DFPT permittivity and Born charges with their ground state (8 atoms, 200 k-points, further k-points of its own for the field's response): 84 s on 16 vCPUs (AMD EPYC).", "Our DFT code, RPA@r²SCAN dielectric matrix at one q-point with its ground state (8 atoms, 4 k-points, 892 empty bands, 150 eV screening cutoff): 14 s on 16 vCPUs (AMD EPYC).", "Our DFT code, DD-RSH-CAM single point (8 atoms, 80 k-points): 2.0 min on 16 vCPUs (AMD EPYC).", "Our DFT code, DD-RSH-CAM's screened stand-in single point with band energies (8 atoms, 80 k-points, bands at 1 k-point): 3.1 min on 16 vCPUs (Intel Xeon).", "Our DFT code, r²SCAN single point, 2 runs (8 atoms): 10 s (48 k-points) and 22 s (200 k-points) on 4 vCPUs (AMD EPYC).", "Our DFT code, r²SCAN single point with band energies (8 atoms, 120 k-points, bands at 146 k-points): 12 s on 16 vCPUs (AMD EPYC).", "Our DFT code, r²SCAN single point with band energies (8 atoms, 120 k-points, bands at 21 k-points): 20 s on 4 vCPUs (AMD EPYC).", "Our DFT code, HSE06 single point with band energies (8 atoms, 80 k-points, bands at 1 k-point): 86 s on 16 vCPUs (AMD EPYC).", "Our DFT code, r²SCAN single point with band energies (8 atoms, 108 k-points, bands at 4 k-points): 17 s on 4 vCPUs (AMD EPYC).", "Our DFT code, r²SCAN DFPT Γ-point phonons, permittivity and Born charges with their ground state (8 atoms, 200 k-points, further k-points of its own for the field's response): 2.0 min on 16 vCPUs (AMD EPYC).", "pydefect, finite-size charge corrections, 18 runs: 2 to 4 s each on 4 vCPUs (AMD EPYC), summing to 49 s.", "Its runs, timed or not, include those on the perfect crystal, and the semilocal search for the defect's structures."]}}